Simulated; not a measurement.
{"material": "amorphous Si₉₁C₉ at 2.411 g/cm³", "family": "covalent amorphous films", "design": {"base": "Si", "second": "C", "second_percent": 9, "third": null, "third_percent": 0, "fourth": null, "fourth_percent": 0, "packing": 102}, "nominal_atomic_percent": {"C": 9.0, "Si": 91.0}, "method": "One cell of this glass, which learned potentials quenched from the melt and DFT then relaxed. One cell's values scatter about the glass's. Springs hindered gas molecules from forming while it was hot, and where there is Si they also hinder any O from bonding to C or H. The density is an input. So fast a quench leaves far more dangling bonds than a real film has, and the composition may really crystallise or unmix. VASP then calculated the cells in r²SCAN+rVV10 at one k-point, without spin. A cell counts as relaxed if no force is over 0.15 eV/Å. A learned potential proposes how the ions follow a strain or a field, and directions in which it slides are pinned. That can leave one cell's modulus a fifth too high. The moduli are Voigt's averages, an upper bound. Neighbours are counted within 0.4 Å of the sum of their covalent radii but not across four-membered rings, and their means are over the atoms other than hydrogen. The mean bond length averages each kind of bond's median, and leaves out bonds to hydrogen. The formation energy is from the elements' crystals and molecules, whose runs had their own cutoff and k-meshes, with no correction. The electrons' responses are plain r²SCAN's. The spectrum is of independent electrons on a finer mesh, with the empty bands raised by HSE06's shift. The index is at 633 nm, from ε∞ in a finite field, with that spectrum's dispersion. A defect's absorption can pull a cell's index below √ε∞.", "check_against_measurements": {"summary": "Against measurements on deposited films, at their measured densities, this method's mean error, and its root-mean-square error in a change, were: Young's modulus 15% high and 31% (9 cases, and 4 with no value); index 31% high and 76% (10 cases, and 7 with no value); dielectric constant κ 4% low and 23% (13 cases, and 1 with no value). Over amorphous materials of all sorts, they were 1% high and 2% for 50 bond lengths, and 1% high and 13% for 53 coordination numbers. The index did no better than predicting no change. No formation energy or thermal conductivity was compared.", "properties": {"Young's modulus": {"bar": "missed, with an error in a change of 31%, against a bar of 22% and 143% for predicting no change", "least_change_taken_as_resolved": "37%"}, "dielectric constant κ": {"bar": "missed, with an error in a change of 23%, against a bar of 15% and 40% for predicting no change", "least_change_taken_as_resolved": "27%"}, "mean bond length": {"bar": "missed, with an error in a change of 2.7% among films, against a bar of 2% and 22% for predicting no change", "least_change_taken_as_resolved": "4%"}, "mean coordination number": {"bar": "missed, with an error in a change of 13% (15% among films), against a bar of 10% and 69% for predicting no change", "least_change_taken_as_resolved": "17%"}}, "failed": {"refractive index": "an error in a change of 76%, against a bar of 3.5% and 18% for predicting no change"}}, "atoms_in_the_cell": {"C": 9, "Si": 91}, "density_g_per_cm3": 2.411, "youngs_modulus_gpa": 130.222, "mean_coordination": 3.96, "mean_bond_length_angstrom": 2.287, "formation_energy_ev_per_atom": 0.283, "pressure_gpa": -0.741, "bulk_modulus_gpa": 85.205, "shear_modulus_gpa": 52.287, "hse06_gap_between_levels_at_gamma_ev": 0.247, "failures": ["It gave no response to a field. Its gap in r²SCAN is under 0.25 eV, which is too narrow for a finite field."], "structure_from_the_learned_potential": {"cubic_cell_side_angstrom": 12.242, "positions_angstrom": {"C": [[9.222, 2.488, 10.696], [11.928, 2.153, 9.825], [6.821, 2.964, 7.522], [8.962, 0.528, 6.913], [7.38, 4.779, 12.222], [10.842, 5.205, 9.813], [8.101, 1.895, 9.775], [10.01, 6.158, 9.092], [9.913, 3.36, 7.796]], "Si": [[0.03, 1.241, 3.174], [8.999, 9.969, 0.404], [7.653, 4.366, 4.513], [10.004, 4.658, 4.226], [2.138, 1.643, 4.11], [2.083, 0.098, 7.766], [7.541, 9.308, 6.591], [11.883, 8.341, 10.84], [2.138, 8.195, 7.798], [4.904, 5.736, 6.999], [1.003, 3.142, 10.705], [2.204, 3.874, 4.847], [1.972, 4.843, 0.922], [3.172, 3.666, 10.196], [4.385, 8.081, 7.135], [1.621, 10.431, 1.718], [1.346, 6.903, 11.526], [2.622, 7.337, 3.249], [8.459, 10.483, 10.445], [11.602, 3.023, 6.863], [3.77, 11.41, 2.47], [5.829, 8.725, 1.604], [5.866, 11.708, 8.342], [0.045, 1.239, 8.167], [10.478, 11.93, 7.72], [10.399, 6.251, 5.909], [6.756, 5.196, 10.452], [8.443, 6.797, 9.995], [7.445, 11.676, 6.619], [0.415, 6.875, 6.621], [2.258, 8.218, 1.098], [4.769, 6.648, 10.749], [10.959, 2.506, 4.676], [4.171, 1.051, 7.891], [8.591, 6.289, 0.134], [11.024, 9.734, 6.912], [5.797, 5.252, 3.348], [1.785, 2.554, 0.605], [10.509, 3.409, 9.551], [4.41, 11.169, 4.719], [3.543, 0.026, 11.22], [0.295, 10.533, 10.468], [4.276, 8.468, 12.133], [12.082, 5.146, 11.153], [11.21, 9.16, 0.687], [1.505, 5.273, 3.104], [7.599, 8.817, 9.016], [12.111, 1.296, 0.805], [7.115, 4.721, 6.878], [3.964, 4.922, 12.055], [3.82, 10.079, 10.447], [0.823, 8.155, 4.503], [8.742, 3.394, 0.071], [10.719, 1.307, 11.056], [6.53, 2.991, 9.425], [1.329, 11.839, 12.146], [8.067, 8.138, 1.524], [7.952, 1.786, 1.687], [10.457, 11.49, 9.988], [9.334, 5.164, 7.601], [5.361, 9.445, 8.843], [5.96, 11.034, 1.646], [9.651, 11.183, 3.536], [0.519, 10.298, 5.296], [5.864, 4.399, 1.06], [11.23, 7.691, 8.565], [2.731, 6.789, 9.582], [1.994, 10.262, 8.899], [1.162, 4.632, 6.828], [7.654, 2.024, 3.975], [6.109, 0.572, 5.025], [2.29, 11.876, 5.517], [5.667, 0.297, 12.077], [7.172, 0.222, 10.215], [11.392, 5.591, 2.633], [11.377, 7.931, 2.756], [5.023, 7.545, 3.501], [5.636, 2.101, 1.334], [3.057, 4.89, 8.268], [4.464, 1.85, 9.98], [5.437, 9.041, 5.325], [9.334, 8.813, 3.451], [9.365, 0.846, 5.076], [4.494, 4.292, 5.14], [10.495, 4.938, 0.593], [5.403, 2.362, 6.383], [12.005, 11.167, 3.261], [9.451, 8.382, 5.697], [8.495, 2.097, 7.857], [8.241, 11.719, 1.788], [3.473, 1.504, 2.158]]}}, "structure_relaxed_by_dft": {"cubic_cell_side_angstrom": 12.242, "positions_angstrom": {"C": [[9.234, 2.504, 10.699], [11.945, 2.132, 9.807], [6.8, 2.947, 7.517], [8.971, 0.509, 6.913], [7.368, 4.781, 12.227], [10.919, 5.193, 9.757], [8.096, 1.908, 9.776], [9.985, 6.167, 9.098], [9.907, 3.354, 7.756]], "Si": [[0.021, 1.235, 3.138], [9.026, 9.979, 0.411], [7.662, 4.37, 4.515], [10.041, 4.658, 4.245], [2.136, 1.637, 4.074], [2.081, 0.107, 7.766], [7.541, 9.305, 6.604], [11.872, 8.347, 10.882], [2.15, 8.183, 7.799], [4.911, 5.739, 6.989], [0.994, 3.132, 10.716], [2.208, 3.857, 4.846], [2.0, 4.832, 0.958], [3.147, 3.665, 10.181], [4.402, 8.089, 7.13], [1.562, 10.415, 1.696], [1.353, 6.898, 11.576], [2.638, 7.345, 3.275], [8.446, 10.489, 10.452], [11.6, 3.013, 6.832], [3.748, 11.386, 2.439], [5.826, 8.71, 1.58], [5.868, 11.701, 8.343], [0.057, 1.242, 8.147], [10.498, 11.925, 7.728], [10.399, 6.263, 5.939], [6.747, 5.191, 10.44], [8.445, 6.793, 10.028], [7.436, 11.676, 6.615], [0.456, 6.86, 6.605], [2.29, 8.22, 1.122], [4.776, 6.664, 10.709], [10.961, 2.491, 4.652], [4.165, 1.052, 7.893], [8.565, 6.309, 0.159], [11.038, 9.726, 6.945], [5.792, 5.223, 3.334], [1.771, 2.543, 0.601], [10.532, 3.413, 9.514], [4.403, 11.177, 4.696], [3.539, 0.026, 11.223], [0.302, 10.517, 10.43], [4.264, 8.48, 12.109], [12.03, 5.132, 11.184], [11.271, 9.259, 0.746], [1.492, 5.292, 3.128], [7.592, 8.805, 9.031], [12.098, 1.265, 0.788], [7.11, 4.717, 6.89], [3.951, 4.952, 12.021], [3.798, 10.087, 10.42], [0.827, 8.161, 4.504], [8.756, 3.402, 0.083], [10.724, 1.312, 11.054], [6.514, 2.993, 9.418], [1.321, 11.826, 12.106], [8.071, 8.156, 1.537], [7.951, 1.791, 1.689], [10.454, 11.49, 10.003], [9.314, 5.172, 7.598], [5.36, 9.447, 8.855], [5.963, 11.023, 1.651], [9.667, 11.194, 3.551], [0.533, 10.279, 5.344], [5.836, 4.381, 1.042], [11.238, 7.636, 8.598], [2.709, 6.773, 9.598], [1.982, 10.265, 8.867], [1.154, 4.604, 6.832], [7.653, 2.014, 3.979], [6.103, 0.573, 5.013], [2.288, 11.891, 5.506], [5.672, 0.268, 12.073], [7.175, 0.243, 10.213], [11.387, 5.632, 2.646], [11.379, 7.972, 2.778], [5.04, 7.538, 3.492], [5.638, 2.081, 1.311], [3.065, 4.888, 8.255], [4.454, 1.852, 9.984], [5.435, 9.05, 5.316], [9.317, 8.831, 3.474], [9.372, 0.846, 5.079], [4.488, 4.291, 5.14], [10.481, 4.977, 0.63], [5.378, 2.346, 6.377], [12.028, 11.172, 3.318], [9.452, 8.394, 5.709], [8.488, 2.086, 7.852], [8.248, 11.717, 1.807], [3.466, 1.493, 2.123]]}}, "run_times": ["melt and quenches on learned NEPs in LAMMPS, and an anneal on PET-MAD-S 1.6, 6 runs (100 atoms): 4,130 to 4,977 s each on 4 vCPUs (AMD EPYC).", "r²SCAN+rVV10 relaxation in VASP, 6 runs (100 atoms): 490 to 2,488 s each on 16 vCPUs (AMD EPYC, Intel Xeon).", "r²SCAN response to a field in VASP, with no result: 65 s on 16 vCPUs (AMD EPYC).", "r²SCAN+rVV10 elastic constants in VASP, 5 runs (100 atoms): 734 to 2,072 s each on 16 vCPUs (AMD EPYC).", "HSE06 levels in VASP, 4 runs (100 atoms): 106 to 134 s each on 16 vCPUs (AMD EPYC).", "r²SCAN optical spectrum in VASP, 4 runs (100 atoms): 383 to 642 s each on 16 vCPUs (AMD EPYC, Intel Xeon).", "r²SCAN response to a field in VASP, 3 runs (100 atoms): 1,347 to 3,121 s each on 16 vCPUs (AMD EPYC).", "r²SCAN+rVV10 force constants in VASP, with no result: 447 s on 16 vCPUs (AMD EPYC).", "r²SCAN+rVV10 elastic constants in VASP, with no result: 249 s on 16 vCPUs (Intel Xeon).", "r²SCAN+rVV10 force constants in VASP, 2 runs (100 atoms): 549 to 670 s each on 16 vCPUs (AMD EPYC, Intel Xeon)."]}